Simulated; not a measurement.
{"formula": "ScTe2", "space_group": "Immm", "property": "electric field gradients and quadrupole couplings", "method": {"name": "r²SCAN+rVV10", "program": "dft", "known_error": "In our tests on 74 crystals, 83 quadrupole couplings of various elements lay typically 10% from the measured ones, and within 25% four times in five, though small ones can be far off."}, "notes": ["The gradients are for atoms at rest. Vzz is the tensor's principal value of largest size. A coupling is the size of eQVzz/h, for the isotope's tabulated quadrupole moment Q (Stone, IAEA, INDC(NDS)-0833, 2021). A site's number counts its element's sites in the structure's order.", "Spin–orbit coupling is left out, which can move the gradients at and beside Te. In our tests it moved some heavy elements' by next to nothing, and Bi's in Bi₂Se₃ by over half."], "caution": "Some of these results are doubtful; see the notes after them.", "values": {"sites": {"Sc": {"Vzz_1e21_V_per_m2": 1.45, "asymmetry": 0.57, "Vzz_axis": "along b", "isotope": "45Sc", "quadrupole_coupling_size_MHz": 7.7, "highest_NQR_line_MHz": 1.59}, "Te1": {"Vzz_1e21_V_per_m2": 50.4, "asymmetry": 0.12}, "Te2": {"Vzz_1e21_V_per_m2": 14.0, "asymmetry": 0.32}}}, "structure": {"cell": {"a": 3.978, "b": 5.927, "c": 13.742}, "sites": [["Sc", "4i", 0, 0, 0.3651], ["Te", "4g", 0, 0.2518, 0], ["Te", "4j", 0.5, 0, 0.2134]], "relaxed_in": "r²SCAN+rVV10", "starting_structure": "a calculated one from the Alexandria database"}, "ground_state": {"method": "r²SCAN+rVV10", "program": "dft", "energy_above_hull_meV_per_atom": 56, "magnetic_order": "none"}, "notes_on_the_results": {"notes": ["At Te1 and Te2, a coarser mesh of k-points may change the gradient by up to a quarter, or by 0.04 × 10²¹ V/m² where it is small."]}, "run_times": {"this_property": ["r²SCAN+rVV10 single point with electric field gradients, 2 runs (6 atoms): 10 s (1,296 k-points) and 15 s (3,000 k-points) on 16 vCPUs (AMD EPYC)."]}}